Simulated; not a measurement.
{"formula": "GeAs4Se8", "space_group": "F-43m", "property": "Bader charges", "method": {"name": "r²SCAN+rVV10, with Bader's analysis of the density", "program": "our DFT code", "known_error": "In our tests on over 100 crystals, our DFT code's and VASP's mean charges of an element differed by 0.01 e in the median, and by about 0.3 e at most, in perchlorates, where our DFT code's match a calculation with all the electrons."}, "notes": ["Sites are numbered by element in the order of the structure's list, and are given only where an element's atoms differ by 0.05 e or more.", "A Bader charge is not an oxidation state: in a salt it's usually smaller, and in an alloy it also counts how the atoms share the space.", "Our own script averages the atoms' charges, and gives any maximum of the density on a bond between two like atoms of a non-metal or metalloid to those atoms."], "caution": "The crystal's structure or ground state is in some doubt; see the notes after the results.", "structure": {"cell": {"a": 10.975}, "sites": [["Ge", "4a", 0, 0, 0], ["As", "16e", 0.3858, 0.3858, 0.3858], ["Se", "16e", 0.1243, 0.1243, 0.1243], ["Se", "16e", 0.6191, 0.6191, 0.6191]], "relaxed_in": "r²SCAN+rVV10", "starting_structure": "a calculated one from the Open Quantum Materials Database"}, "values": {"mean_charges_e": {"Ge": 1.01, "As": 0.66, "Se": -0.46}, "charges_of_unlike_sites_e": {"Se1": -0.56, "Se2": -0.36}, "mean_basin_volumes_Å3": {"Ge": 16.5, "As": 17.6, "Se": 30.4}}, "ground_state": {"method": "r²SCAN+rVV10", "program": "our DFT code", "energy_above_hull_meV_per_atom": 47, "magnetic_order": "none"}, "notes_on_the_results": {"notes": ["The remaining notes are on the crystal's structure and ground state.", "At its size, the gap in r²SCAN+rVV10 is typically 20 to 40% too narrow, by our tests, and can be under half the real one."]}, "run_times": {"this_property": ["Our DFT code, r²SCAN+rVV10 single point with Bader charges (13 atoms, 5×5×5 k-mesh): 29 s on 4 vCPUs (AMD EPYC)."]}}